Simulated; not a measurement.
{"formula": "VNi5Ga4", "space_group": "P4/mmm", "property": "magnetic ordering temperature, exchange couplings and magnons", "method": {"name": "r²SCAN linear response, with a classical Monte Carlo", "program": "The DFT code and UppASD 6.0.2"}, "notes": ["The spins are turned slightly, with all the electrons free to relax, and the energy is mapped on E = −Σ J e·e over pairs of unit vectors, so a positive J favours parallel spins.", "The Curie–Weiss temperature is much rougher than an ordering temperature, and can have the wrong sign where couplings compete.", "A coupling's neighbours are the number of such pairs that an atom of its first site has, on average.", "An element's sites are numbered as they come in the structure.", "The remaining notes are on the crystal's structure and ground state.", "r²SCAN can give a metal moments that are too large, or that the real one lacks, and can choose the wrong order."], "caution": "Some of these results are doubtful; see the notes after them.", "structure": {"cell": {"a": 2.806, "c": 15.2}, "sites": [["V", "1a", 0, 0, 0], ["Ni", "1d", 0.5, 0.5, 0.5], ["Ni", "2h", 0.5, 0.5, 0.1052], ["Ni", "2h", 0.5, 0.5, 0.3023], ["Ga", "2g", 0, 0, 0.2021], ["Ga", "2g", 0, 0, 0.4011]], "relaxed_in": "r²SCAN", "starting_structure": "a calculated one from the Alexandria database"}, "values": {"curie_temperature_K": 131, "mean_field_temperature_K": 207, "curie_weiss_temperature_K": 207, "model_keeps_the_order": true, "magnon_bandwidth_meV": 118, "mean_spins_with_what_they_induce_μB": {"V": 2.19}, "chief_couplings": [{"pair": "V–V", "distance_Å": 2.81, "neighbours": 4, "J_meV": 13.0}, {"pair": "V–V", "distance_Å": 3.97, "neighbours": 4, "J_meV": -0.07}, {"pair": "V–V", "distance_Å": 5.61, "neighbours": 4, "J_meV": -3.7}, {"pair": "V–V", "distance_Å": 6.27, "neighbours": 8, "J_meV": 1.2}, {"pair": "V–V", "distance_Å": 7.94, "neighbours": 4, "J_meV": 1.5}, {"pair": "V–V", "distance_Å": 15.2, "neighbours": 2, "J_meV": -0.9}, {"pair": "V–V", "distance_Å": 15.71, "neighbours": 8, "J_meV": 0.5}]}, "ground_state": {"method": "r²SCAN", "program": "dft", "energy_above_hull_meV_per_atom": 53, "magnetic_order": "ferromagnetic"}, "notes_on_the_results": {"notes": ["In this calculation it is a metal. The moment on Ni2 (0.43 μB) counts as induced, and not as a spin. Induced moments are by Hirshfeld's partitioning.", "All of one atom's couplings add up to: V +53.6 meV. The model fades them out between 12 and 24 Å, and each sum is of the faded ones, though the chief couplings are given whole.", "In the model this order is stable against every small turn, so no spiral, canting or other order lies lower.", "The order's stiffness depends on distant couplings, which fade out of the model between 12 and 24 Å, so the Monte Carlo's figure is rough. Couplings that oppose this order cancel 34% of those that favour it. The Monte Carlo's figure is sensitive to errors in that share.", "The magnons are from linear spin-wave theory without anisotropy, and the stiffness D of ħω = Dq² is 150 meV Å², the geometric mean of three principal values that run from 96 to 360. That is an exchange stiffness A of 1.1 pJ/m. But the long waves depend too much on distant couplings for that to be given as a value. The higher magnons would be broadened by the electrons' spin flips.", "The response is on a k-mesh of 784 points, with a smearing of 0.1 eV.", "A metal's distant couplings converge slowly. In our test on 142 metals of up to 16 atoms, by the force theorem, a k-mesh 1.5 times as fine, with the couplings faded out by 36 Å, changed the mean-field temperature by a median 1%. It changed those stiffnesses and magnon speeds that we would give as values by a median 3%, and one in ten by over 14%, and it reversed the order's stability against small turns in 9 of the metals."]}, "run_times": {"this_property": ["r²SCAN single point (10 atoms, 128 k-points, spin-polarised, light settings): 14 s on 4 vCPUs (Intel Xeon).", "r²SCAN single point with exchange couplings (10 atoms, 784 k-points, spin-polarised): 5.4 min on 8 vCPUs (Intel Xeon).", "UppASD, classical Heisenberg Monte Carlo temperature scan with the model's ground state and spin waves (1 spin and 253 couplings per cell, supercells of some thousands of spins): 3.8 min on 2 vCPUs (Intel Xeon).", "Together these used 52 vCPU-minutes."]}}